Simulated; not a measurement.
{"formula": "Ba2PtO4", "space_group": "I4/mmm", "property": "magnetic moments under pressure", "method": {"name": "r²SCAN, from cells of slightly less and more volume with the shape and atoms relaxed, at 0 K", "program": "dft", "known_error": "In our tests of r²SCAN on three strongly magnetic metals, the net moment's fall with pressure was within 12% of the measured one in two of them, but three times too small in YFe₂, and in 29 crystals whose d ln m/d ln V was 1 or more, another meta-GGA found no magnetic order in half, and typically differed by a factor of two in the rest."}, "notes": ["The values leave out spin–orbit coupling.", "The remaining notes are on the crystal's structure and ground state.", "Without a U, r²SCAN can turn an insulating oxide or halide with moments into a metal.", "r²SCAN can give a metal moments that are too large, or that the real one lacks, and can choose the wrong order."], "caution": "The crystal's structure or ground state is in some doubt; see the notes after the results.", "values": {"log_moment_slope_with_log_volume": null, "hydrostatic_bulk_modulus_GPa": null}, "structure": {"cell": {"a": 4.081, "c": 13.208}, "sites": [["Ba", "4e", 0, 0, 0.356], ["Pt", "2a", 0, 0, 0], ["O", "4c", 0, 0.5, 0], ["O", "4e", 0, 0, 0.155]], "relaxed_in": "r²SCAN", "starting_structure": "a calculated one from the Alexandria database"}, "ground_state": {"method": "r²SCAN", "program": "dft", "energy_above_hull_meV_per_atom": 62, "magnetic_order": "ferromagnetic", "kind_of_order_is_decided_in_this_method": false}, "notes_on_the_results": {"notes": ["The moments end in another state, even with no strain, so the numbers that follow may be far off, and don't count as results. With 2% less and more volume (steps of 0.02 in ln V), and the shape and atoms relaxed, in the same magnetic order, the pressure changes by +2.42 and −2.13 GPa, which is a bulk modulus of 114 GPa. Each 1% of volume changes a by 0.32% and c by 0.36%. The moments are too weak for a slope, at 0.000 μB per atom. From the squeezed cell to the stretched one, the integral of the spin density's size is 0.000, 0.000 and 0.015 μB per atom.", "The remaining notes are on the crystal's structure and ground state.", "The magnetic order is undecided, since the lowest states are too close to rank with confidence.", "The moments vanish in a run with spin–orbit coupling, so the magnetic order that is given may exist only without it."]}, "run_times": {"this_property": ["r²SCAN relaxation in a fixed cell, 8 runs (7 atoms, 800 k-points, spin-polarised): from 15 s to 45 s (both of those: 4 steps) on 16 vCPUs (Intel Xeon), summing to 3.3 min."]}}